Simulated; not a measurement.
{"fragment": "C2H6", "formula": "C2H6", "face": "NiAl(110)", "about": "Part of a network of reactions for the thermal atomic layer deposition of NiAl on itself. The slab was cut from the crystal at rev-vdW-DF2's lattice (a = 2.881 Å), and is 6.2 Å thick, with its lowest 50% of atoms held and Al and Ni outermost. In rev-vdW-DF2 it had the lowest surface energy of 8 endings of 5 low-index faces that aren't polar, each in its smallest cell, at chemical potentials midway between those of the film's equilibria with its two neighbouring solids. In rev-vdW-DF2's tests of this slab with Cl, CO and an adatom, a finer k-mesh than the energies' moved an energy of adsorption by up to 0.02 eV (1.2%), a wider cell (where the site was the same) by 0.01 eV (1.1%), and more held layers by 0.04 eV (2.9%), where the percentages are of those energies' mean size.", "method": "Plane-wave PAW DFT. rev-vdW-DF2 made the structures and vibrations, from starts that learned potentials proposed, and r²SCAN+rVV10, optB88-vdW and RPBE are single points on those structures. optB88-vdW is close kin to rev-vdW-DF2, so their agreement shows little, and RPBE has no dispersion, so it binds large fragments too weakly. A star marks what is adsorbed. Each fragment is alone in its cell on a clean face, where a film that grows is crowded and rough. Energies are electronic, with no zero-point energy unless they say so. The slab is Al32Ni32, with its lowest 32 atoms held, in a cell of 0.94 nm² by 25 Å, with a dipole correction. Its k-mesh is 2×2 shifted for structures and 3×3 for energies, which are extrapolated from a Gaussian smearing of 0.2 eV. Each energy had a search for lower electronic states. rev-vdW-DF2's also tested for a magnet, and the other methods have spin only where it found one. Free molecules and solids were relaxed in rev-vdW-DF2 too, in cells and meshes of their own, and each method has one cutoff for them and the slab. Atoms count as bonded within 1.22 times the sum of their covalent radii plus 0.1 Å, and hollows of different stacking aren't told apart. Wavenumbers are with the slab held still, so by the reduced mass the stretch of a bond to one of its atoms is too low, by up to about half where that atom is much the lighter.", "search": "The learned potential PET-MAD relaxed 40 starts, which were made by docking it at random sites. It then tried 16 changes to the lowest. Another learned potential relaxed 96 more starts. DFT relaxed 5 of the proposed structures.", "known_errors": ["Against 9 binding energies of H, O and small molecules on Ru, Rh and Ir, derived from measurements, the mean absolute error was 0.33 eV (29% of the mean size) in rev-vdW-DF2, 0.49 (43%) in r²SCAN+rVV10, 0.33 (29%) in optB88-vdW and 0.29 (25%) in RPBE. In rev-vdW-DF2, all of them were too strong. RPBE's error is mostly that of NH₃ and two alkanes, which it binds too weakly or not at all. In rev-vdW-DF2, 7 differences between them of over 0.2 eV (0.61 on average) were 25% off, and 100% had the right sign. So rev-vdW-DF2 missed our pass mark (0.2 eV and 25%, with differences under 50% off and 85% right in sign). Trends between faces are barely tested. No measured case had a halogen, a precursor or a large ligand, or was on Mo or a compound.", "A random 75 early fragments were searched again, about three times as hard and from another seed. In rev-vdW-DF2 that found a state over 0.1 eV lower (3% of a mean formation energy) in 6 of them, by at most 0.8 eV. The larger ones among them had had about 50 to 65 starts on PET-MAD, where later ones have 112."], "adsorption_energy_eV": {"reaction": "C2H6(g) → C2H6*", "rev-vdW-DF2": -0.19, "r²SCAN+rVV10": -0.21, "optB88-vdW": -0.25, "RPBE": 0.1, "range": "0.35 eV, 187% of their mean size (0.06 eV without RPBE)", "signs": "differ, but only by RPBE's"}, "formation_energy_eV": {"reaction": "2 CH4(g) → C2H6* + H2(g)", "rev-vdW-DF2": 0.52, "r²SCAN+rVV10": 0.59, "optB88-vdW": 0.46, "RPBE": 0.93, "range": "0.47 eV, 75% of their mean size (0.13 eV without RPBE)", "signs": "agree"}, "desorption": {"about": "Whole, by detailed balance with an ideal gas, assuming that every collision sticks with no barrier, on 15 sites a nm². It may react sooner. The adsorbate's atoms vibrate harmonically on a rigid slab, with imaginary modes and those under 50 cm⁻¹ raised to that, which understates the entropy of what is loosely bound.", "°C": [200, 300, 400], "rev-vdW-DF2_zero_point_change_on_adsorbing_eV": 0.01, "free_energy_of_adsorption_at_10_Pa_eV": {"rev-vdW-DF2": [0.75, 0.93, 1.11], "r²SCAN+rVV10": [0.73, 0.92, 1.09], "optB88-vdW": [0.69, 0.87, 1.05]}, "log10_rate_constant_per_s": {"rev-vdW-DF2": [12.1, 12.3, 12.4], "r²SCAN+rVV10": [12.0, 12.2, 12.3], "optB88-vdW": [11.5, 11.8, 12.0], "range": [0.6, 0.5, 0.4]}, "unbound_at_this_structure_or_too_weakly_bound_for_a_rate_in": ["RPBE"]}, "in_rev-vdW-DF2": {"bonded": "no bond to the slab", "bonds_to_the_slab_Å": "none, and the nearest contact is 2.89 Å", "own_bonds_Å": {"C1–H2": 1.1, "C1–H3": 1.1, "C1–H4": 1.1, "C1–C5": 1.52, "C5–H6": 1.1, "C5–H7": 1.1, "C5–H8": 1.1}, "bader_charge_e": -0.05, "bader_charges_e": {"C1": 0.03, "H2": -0.02, "H3": -0.02, "H4": -0.01, "C5": 0.03, "H6": -0.02, "H7": -0.02, "H8": -0.01}, "work_function_eV": {"clean": 4.89, "with_it": 4.81}, "largest_move_of_a_slab_atom_Å": 0.01, "wavenumbers_cm-1": "8 39 54 55 74 95 310 797 801 987 1174 1180 1359 1367 1442 1444 1447 1450 2915 2924 2970 2972 3001 3004", "structure_Å": "C1 0.00 0.00 3.64; H2 0.67 0.36 2.85; H3 -0.99 0.44 3.45; H4 0.36 0.41 4.60; C5 -0.05 -1.52 3.67; H6 -0.42 -1.93 2.71; H7 0.94 -1.96 3.84; H8 -0.72 -1.89 4.46"}, "run_times": ["a search for a fragment's poses with the learned potential PET-MAD (72 atoms): 161 s on 16 vCPUs (AMD EPYC).", "relaxations with a learned potential, and not DFT (72 atoms): 3 s on one shared H100.", "rev-vdW-DF2 relaxation of a slab, 6 runs (64 to 72 atoms): 23 to 205 s each on 16 vCPUs (AMD EPYC).", "rev-vdW-DF2 single point on a slab, with a search for lower electronic states, 3 runs (64 to 72 atoms): 12 to 194 s each on 16 vCPUs (AMD EPYC).", "r²SCAN+rVV10 single point on a slab, with a search for lower electronic states, 2 runs (64 to 72 atoms): 68 to 108 s each on 16 vCPUs (AMD EPYC).", "optB88-vdW single point on a slab, with a search for lower electronic states, 2 runs (64 to 72 atoms): 25 to 59 s each on 16 vCPUs (AMD EPYC).", "RPBE single point on a slab, with a search for lower electronic states, 2 runs (64 to 72 atoms): 17 to 29 s each on 16 vCPUs (AMD EPYC).", "rev-vdW-DF2 force constants of an adsorbate by finite differences in the DFT code, 2 runs (72 atoms): 249 to 254 s each on 16 vCPUs (AMD EPYC)."]}